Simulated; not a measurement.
{"formula": "Sc6RuGa2", "space_group": "P-62m", "property": "plasma frequency and Fermi velocity", "method": {"name": "r²SCAN", "program": "The DFT code and BoltzTraP2 26.3.1", "known_error": "In our tests on 28 metals, its plasma frequencies missed the measured ones by 13% in the median and were mostly too high, most of all in the magnets Fe and FeSn, at 1.7 and 2.6 times the measured."}, "notes": ["BoltzTraP2 interpolated the bands from 120 irreducible k-points. The sums over the Fermi surface are at 300 K, without spin–orbit coupling. The plasma frequency is Drude's, unscreened. All electrons are taken to have one mean free path λ, which isn't calculated. Correlations that make electrons heavier are left out.", "These are the figures of the magnetic order that is given, and can change much with that order."], "caution": "The crystal's structure or ground state is in some doubt; see the notes after the results.", "values": {"plasma_frequency_eV": 2.28, "rms_fermi_velocity_1e5_m_per_s": 2.57, "resistivity_times_mean_free_path_1e-16_ohm_m2": 27.7, "lowest_plasma_frequency_eV": 1.32, "highest_plasma_frequency_eV": 3.47, "resistivity_times_mean_free_path_along_best_axis_1e-16_ohm_m2": 13.2, "resistivity_times_mean_free_path_along_worst_axis_1e-16_ohm_m2": 61.3, "spin_polarisation_of_current_percent": -16}, "structure": {"cell": {"a": 7.621, "c": 3.712}, "sites": [["Sc", "3f", 0.4006, 0, 0], ["Sc", "3g", 0.7498, 0, 0.5], ["Ru", "1a", 0, 0, 0], ["Ga", "2d", "1/3", "2/3", 0.5]], "relaxed_in": "r²SCAN", "starting_structure": "a calculated one from the Alexandria database"}, "ground_state": {"method": "r²SCAN", "program": "dft", "energy_above_hull_meV_per_atom": 35, "magnetic_order": "ferromagnetic", "kind_of_order_is_decided_in_this_method": false}, "notes_on_the_results": {"notes": ["The plasma frequency is 1.32 eV in the ab plane and 3.47 along c, with a root mean square of 2.28.", "The resistivity times λ is 61.3 × 10⁻¹⁶ Ω m² in the ab plane and 13.2 along c, with a harmonic mean of 27.7.", "The mean plasma frequency is 1.48 eV for the majority spin and 1.73 eV for the minority spin, which add in squares. In these sums the two spins have 0.38 and 0.24 states per eV and atom, with root-mean-square velocities of 2.14 and 3.13 × 10⁵ m/s. With one relaxation time, the current's spin polarisation is 16%, in favour of the minority spin.", "The remaining notes are on the crystal's structure and ground state.", "The magnetic order is undecided, since the lowest states are too close to rank with confidence. DFT often gives a metal weak moments that the real one lacks, so this one's may not be real."]}, "run_times": {"this_property": ["r²SCAN single point with band energies, 3 runs (9 atoms, 637 k-points, spin-polarised): from 35 s (bands at 120 k-points) to 52 s (bands at 320 k-points) on 16 vCPUs (AMD EPYC), summing to 2.1 min.", "BoltzTraP2, band interpolation and Boltzmann transport, 2 runs (9 atoms, 16 bands): 5 s (49 irreducible k-points) and 5 s (120 irreducible k-points) on 4 vCPUs (AMD EPYC).", "Together these used 34 vCPU-minutes."]}}